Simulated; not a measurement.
{"material": "amorphous SiO₂/largely crystalline HfO₂ with an oxide layer of 75% Lu and 25% P", "family": "dipole layers between amorphous silica and largely crystalline hafnia", "design": {"dopant": "Lu", "codopant": "P", "share": 25}, "added_cations_1e14_per_cm2": {"Lu": 5.44, "P": 1.81}, "method": "Learned potentials made this structure. NEP89 quenched the two films, and PET-MAD relaxed them, and then, with every mass set to 25 u, melted the middle of the stack at 5000 K, held it at 3200 K for 4.5 ps, cooled it to 1400 K in 9 ps and then to 100 K, and relaxed it. r²SCAN at 500 eV (PAW, Γ point, dipole correction) then relaxed it for up to 12 steps, towards 0.12 eV/Å. Atoms tagged 0 stayed where the potentials put them, and those tagged 2 moved as one body. The undoped stacks' and crystalline oxides' values were calculated beforehand in the DFT code, with the same PAW files. A threshold shift is the vacuum step of a blank, which is the same stack with a layer of HfO₂, less this stack's. In trials with P alone, no chain of bonds joined the silica to the hafnia in 3 of 16 cells. The shift of such a cell is that of two separate faces with the oxide between them, and not of a bonded gate stack.", "check_against_measurements": "This method missed its check: for six elements, differences between mean shifts were 0.32 V off, where 0.25 was allowed and predicting no change gives 0.44. That supports a large change's direction, and not its size. The other quantities are unchecked. No measured shift was compared for Lu. No measured shift was compared for P.", "limits": "There is no silicon channel, gate metal or fixed charge, and the layer was put at the interface by hand. The potentials have no explicit long-range electrostatics. PET-MAD's energies favour large dipoles more than r²SCAN's do, so it probably exaggerates differences between layers. The slab's free faces can set its gap. The melt's height is fixed by an assumed volume for each oxide, which the added thickness mostly repeats.", "note": "This is one small glass. Its step scatters from glass to glass by 0.6 to 1.2 V, depending on the layer, so only the mean of many is a prediction. A state's shares are as the DFT code divides it among the atoms, and another division would give other shares.", "zero_of_the_shifts": "The blank only adds HfO₂ to HfO₂, which should shift nothing, yet its vacuum step lies 0.26 ± 0.05 V from that of the stack with no layer, for an unknown cause. So the zero of these shifts is unsure by about that much, and those from the blank were mostly more negative than the measured ones.", "threshold_shift_of_all_cells_V": {"mean": -0.301, "standard_error": 0.088, "cells": 125, "mean_from_the_stack_with_no_layer": -0.046}, "r2SCAN": {"vacuum_step_hafnia_less_silica_eV": -2.251, "slab_gap_eV": 3.114, "highest_filled_state_shares": {"O": 0.82, "Si": 0.0, "Hf": 0.0, "Lu": 0.17, "P": 0.0}, "lowest_empty_state_shares": {"O": 0.39, "Si": 0.0, "Hf": 0.61, "Lu": 0.0, "P": 0.0}, "threshold_shift_V": 0.555, "largest_force_left_eV_per_angstrom": 1.175, "dopants": {"Lu": {"effective_coordination_number": 5.04, "oxygen_bond_angstrom": 2.19, "share_of_its_oxygens_on_Si": 0.33, "share_of_its_oxygens_on_Hf": 0.62}, "P": {"effective_coordination_number": 3.89, "oxygen_bond_angstrom": 1.535, "share_of_its_oxygens_on_Si": 0.0, "share_of_its_oxygens_on_Hf": 0.43}}, "Si_O_Si_bridges": 44, "oxygens_on_one_Si": 8, "O_O_bonds": 0}, "structure_from_the_learned_potentials": {"cell_angstrom": [10.5, 10.5, 30.0], "elements": "O O O O O Si Si O O O O O O O Si O O Si O O O Si Si Si Si O O Si O O O Si O Si O O O O O O O Si O O O Si O Si O O Si Si O O Si O Si O O Si Si O O O Si O Si O O Si O Si O O O O Hf Hf O Hf Hf O O O O O O O O Hf O O Hf Hf O Hf O Hf Hf O O O Hf O Hf Hf O Hf O Hf O O O O Hf O Hf Hf O Hf O Hf O Hf O O O O O O O O O O O O O O O Hf Hf Hf O O O O O Lu Lu P P Lu Lu O Lu O O O Lu O O O O O O O", "tags": "0001000011000001111000010111010011111001001001101011111011010011100111102112122122111112222121222111112112221121221212221112111222121122212121121111111111111111111111", "positions_angstrom": [[8.595, 2.858, 5.471], [7.49, 2.323, 7.781], [4.572, 2.184, 8.066], [4.99, 3.808, 12.062], [8.938, 7.068, 8.722], [7.246, 3.088, 6.372], [4.482, 1.883, 6.476], [7.182, 4.684, 6.655], [7.72, 3.475, 12.01], [5.478, 10.333, 9.044], [0.291, 10.341, 8.136], [3.583, 8.041, 6.019], [9.866, 8.601, 6.429], [5.073, 6.066, 6.583], [10.054, 2.414, 6.073], [10.24, 4.545, 11.929], [2.518, 4.797, 12.187], [5.006, 1.386, 9.42], [3.596, 0.792, 10.102], [5.875, 2.416, 5.792], [7.478, 7.368, 6.621], [3.532, 6.531, 6.623], [8.811, 2.454, 8.703], [4.573, 7.87, 11.835], [6.568, 6.095, 7.158], [8.932, 3.715, 9.689], [3.515, 7.712, 13.104], [8.996, 7.812, 14.309], [2.935, 6.519, 8.144], [3.572, 4.646, 9.894], [10.207, 0.818, 5.735], [3.209, 9.513, 6.607], [1.495, 9.007, 14.018], [2.022, 7.527, 13.66], [2.065, 6.597, 14.988], [9.908, 8.67, 15.431], [8.989, 1.146, 9.612], [2.65, 5.409, 5.81], [6.499, 6.269, 8.779], [6.012, 2.135, 10.434], [4.184, 0.282, 6.231], [2.167, 3.931, 6.35], [1.178, 5.751, 10.087], [8.343, 9.506, 8.248], [10.048, 2.59, 7.683], [7.709, 6.815, 9.766], [5.516, 10.056, 15.039], [9.527, 10.202, 9.145], [8.128, 5.787, 10.92], [0.786, 3.398, 5.647], [3.994, 4.881, 11.433], [0.856, 9.505, 15.438], [9.763, 9.376, 10.518], [3.886, 8.619, 10.589], [1.096, 5.441, 11.686], [2.064, 4.099, 7.985], [3.979, 9.793, 9.505], [0.588, 0.551, 15.513], [1.741, 9.798, 6.011], [8.774, 4.344, 11.162], [8.673, 8.107, 7.453], [3.147, 9.31, 8.209], [1.021, 6.774, 12.611], [5.767, 8.579, 12.582], [8.548, 8.982, 11.561], [3.262, 2.797, 5.946], [2.335, 5.307, 9.056], [7.473, 8.176, 10.607], [8.002, 10.253, 12.344], [6.235, 2.777, 11.94], [9.17, 8.009, 12.73], [0.245, 10.005, 6.545], [3.834, 2.74, 24.462], [7.672, 2.18, 20.04], [7.977, 10.046, 19.901], [1.392, 2.74, 24.523], [9.38, 0.915, 20.332], [2.541, 4.489, 24.097], [9.041, 7.989, 22.508], [7.033, 0.207, 14.041], [10.453, 6.238, 22.998], [9.082, 9.744, 24.459], [10.025, 6.409, 20.829], [7.1, 7.577, 20.145], [1.694, 8.943, 16.707], [10.276, 9.722, 20.918], [6.21, 1.784, 13.188], [9.081, 2.743, 24.461], [6.64, 2.741, 24.516], [2.54, 0.989, 24.096], [6.321, 0.992, 22.698], [6.919, 4.952, 19.536], [7.787, 4.491, 24.09], [3.671, 4.234, 20.392], [1.392, 9.737, 24.521], [10.455, 2.741, 22.992], [9.044, 0.997, 22.505], [0.838, 3.133, 19.128], [3.447, 0.891, 20.479], [1.646, 2.739, 17.307], [4.65, 8.209, 18.699], [2.299, 2.501, 20.34], [2.54, 7.988, 24.098], [7.155, 7.013, 17.194], [8.911, 8.197, 20.41], [5.203, 6.241, 22.988], [6.317, 4.492, 22.699], [7.788, 7.99, 24.09], [3.605, 3.848, 16.122], [6.281, 0.609, 19.516], [3.793, 0.992, 22.511], [10.1, 1.496, 18.542], [6.641, 6.242, 24.514], [3.834, 9.744, 24.468], [3.538, 8.131, 20.285], [3.792, 7.995, 22.511], [0.405, 6.299, 18.966], [7.79, 0.992, 24.088], [1.069, 0.99, 22.707], [10.456, 9.739, 22.992], [4.504, 6.145, 20.574], [8.389, 4.087, 20.381], [9.743, 4.465, 18.931], [5.203, 2.741, 22.989], [4.891, 2.64, 20.912], [7.586, 8.473, 14.812], [9.601, 7.861, 18.539], [1.067, 4.492, 22.711], [1.394, 6.238, 24.529], [3.836, 6.241, 24.465], [2.436, 9.752, 20.407], [6.642, 9.742, 24.516], [9.24, 6.285, 14.752], [1.824, 4.851, 19.695], [9.038, 4.497, 22.506], [3.79, 4.495, 22.508], [9.082, 6.24, 24.47], [6.194, 5.856, 14.526], [1.069, 7.985, 22.71], [2.679, 7.208, 16.949], [5.202, 9.742, 22.993], [6.048, 6.66, 18.827], [10.179, 2.77, 20.876], [6.319, 7.992, 22.699], [9.284, 3.78, 15.827], [6.526, 10.233, 17.76], [8.191, 0.557, 15.644], [8.098, 8.979, 16.948], [9.709, 1.799, 16.358], [4.642, 4.272, 17.223], [2.522, 2.641, 16.014], [7.537, 5.23, 15.83], [0.42, 4.992, 15.247], [1.632, 3.15, 14.904], [5.497, 7.765, 14.546], [2.135, 7.364, 19.016], [4.763, 6.307, 11.453], [1.02, 5.802, 17.112], [4.471, 10.18, 16.819], [4.239, 3.634, 18.539], [3.3, 1.369, 15.951], [4.404, 5.795, 17.418], [5.132, 9.96, 20.846], [4.406, 0.862, 18.738], [4.134, 8.169, 16.101], [6.046, 3.94, 16.835]]}, "structure_after_r2SCAN": {"cell_angstrom": [10.5, 10.5, 30.0], "elements": "O O O O O Si Si O O O O O O O Si O O Si O O O Si Si Si Si O O Si O O O Si O Si O O O O O O O Si O O O Si O Si O O Si Si O O Si O Si O O Si Si O O O Si O Si O O Si O Si O O O O Hf Hf O Hf Hf O O O O O O O O Hf O O Hf Hf O Hf O Hf Hf O O O Hf O Hf Hf O Hf O Hf O O O O Hf O Hf Hf O Hf O Hf O Hf O O O O O O O O O O O O O O O Hf Hf Hf O O O O O Lu Lu P P Lu Lu O Lu O O O Lu O O O O O O O", "tags": "0001000011000001111000010111010011111001001001101011111011010011100111102112122122111112222121222111112112221121221212221112111222121122212121121111111111111111111111", "positions_angstrom": [[8.595, 2.858, 5.471], [7.49, 2.323, 7.781], [4.572, 2.184, 8.066], [4.927, 3.994, 12.108], [8.938, 7.068, 8.722], [7.246, 3.088, 6.372], [4.482, 1.883, 6.476], [7.182, 4.684, 6.655], [7.583, 3.447, 12.038], [5.327, 10.355, 9.287], [0.291, 10.341, 8.136], [3.583, 8.041, 6.019], [9.866, 8.601, 6.429], [5.073, 6.066, 6.583], [10.054, 2.414, 6.073], [10.116, 4.524, 11.964], [2.379, 4.896, 12.207], [4.853, 1.44, 9.466], [3.364, 0.927, 10.026], [5.875, 2.416, 5.792], [7.478, 7.368, 6.621], [3.532, 6.531, 6.623], [8.811, 2.454, 8.703], [4.093, 8.047, 11.918], [6.568, 6.095, 7.158], [8.854, 3.703, 9.711], [3.041, 7.763, 13.155], [8.468, 7.773, 14.251], [2.935, 6.519, 8.144], [3.555, 4.73, 9.956], [10.207, 0.818, 5.735], [3.209, 9.513, 6.607], [0.926, 9.042, 13.959], [1.49, 7.575, 13.601], [1.255, 6.585, 14.865], [9.303, 8.612, 15.401], [8.999, 1.148, 9.607], [2.65, 5.409, 5.81], [6.499, 6.269, 8.779], [5.823, 2.264, 10.435], [4.184, 0.282, 6.231], [2.167, 3.931, 6.35], [1.082, 5.65, 10.014], [8.343, 9.506, 8.248], [10.048, 2.59, 7.683], [7.688, 6.82, 9.764], [5.193, 9.759, 15.398], [9.527, 10.202, 9.145], [8.055, 5.778, 10.927], [0.786, 3.398, 5.647], [3.879, 5.03, 11.511], [0.174, 9.543, 15.327], [9.672, 9.395, 10.554], [3.421, 8.788, 10.675], [0.95, 5.446, 11.622], [2.064, 4.099, 7.985], [3.765, 9.891, 9.565], [-0.164, 0.575, 15.29], [1.741, 9.798, 6.011], [8.653, 4.315, 11.182], [8.673, 8.107, 7.453], [3.147, 9.31, 8.209], [0.75, 6.871, 12.339], [5.186, 8.919, 12.692], [8.417, 9.003, 11.549], [3.262, 2.797, 5.946], [2.335, 5.307, 9.056], [7.362, 8.169, 10.598], [7.735, 10.224, 12.314], [6.05, 2.846, 11.948], [8.953, 8.015, 12.738], [0.245, 10.005, 6.545], [2.554, 2.723, 24.274], [6.541, 2.339, 19.858], [6.637, 10.171, 20.163], [0.112, 2.722, 24.334], [8.167, 0.972, 20.158], [1.261, 4.471, 23.908], [7.762, 7.971, 22.32], [6.333, -0.054, 13.735], [9.173, 6.221, 22.81], [7.802, 9.726, 24.27], [8.643, 6.298, 20.587], [5.794, 7.79, 19.834], [1.038, 9.133, 16.649], [9.032, 9.73, 20.717], [5.829, 1.732, 13.082], [7.802, 2.726, 24.272], [5.36, 2.723, 24.327], [1.26, 0.971, 23.907], [5.041, 0.974, 22.509], [5.879, 5.129, 19.285], [6.507, 4.473, 23.901], [2.498, 4.239, 20.192], [0.112, 9.72, 24.333], [9.175, 2.723, 22.804], [7.764, 0.98, 22.316], [-0.296, 3.139, 18.891], [2.167, 0.838, 20.289], [0.681, 2.674, 17.119], [3.373, 8.177, 18.374], [1.115, 2.515, 20.146], [1.261, 7.97, 23.91], [5.962, 7.156, 16.824], [7.632, 8.249, 20.215], [3.923, 6.224, 22.8], [5.037, 4.474, 22.51], [6.508, 7.972, 23.902], [2.671, 3.776, 15.982], [5.082, 0.805, 19.537], [2.514, 0.974, 22.322], [8.997, 1.468, 18.358], [5.361, 6.224, 24.325], [2.554, 9.726, 24.279], [2.411, 8.172, 20.13], [2.512, 7.977, 22.323], [-0.74, 6.375, 18.745], [6.51, 0.974, 23.899], [-0.211, 0.972, 22.518], [9.176, 9.721, 22.803], [3.328, 6.143, 20.433], [7.358, 4.273, 20.148], [8.658, 4.495, 18.63], [3.923, 2.723, 22.801], [3.703, 2.56, 20.724], [7.0, 8.377, 14.525], [8.385, 7.912, 18.384], [-0.213, 4.474, 22.522], [0.114, 6.221, 24.34], [2.557, 6.224, 24.276], [1.185, 9.694, 20.293], [5.362, 9.724, 24.328], [8.504, 6.224, 14.662], [0.688, 4.859, 19.488], [7.758, 4.479, 22.317], [2.51, 4.477, 22.32], [7.802, 6.222, 24.281], [5.512, 5.7, 14.361], [-0.211, 7.968, 22.521], [1.763, 7.253, 16.89], [3.923, 9.724, 22.804], [4.944, 6.734, 18.503], [9.014, 2.817, 20.672], [5.039, 7.974, 22.511], [8.487, 3.747, 15.676], [5.548, 10.486, 17.834], [7.472, 0.456, 15.376], [6.887, 9.256, 16.605], [8.887, 1.746, 16.133], [3.666, 4.231, 17.099], [1.614, 2.539, 15.854], [6.774, 5.162, 15.75], [-0.344, 4.937, 15.071], [0.787, 3.042, 14.696], [4.863, 7.614, 14.662], [0.968, 7.386, 18.94], [4.513, 6.534, 11.538], [0.03, 5.894, 16.959], [3.523, 10.069, 16.756], [3.255, 3.584, 18.408], [2.458, 1.306, 15.814], [3.333, 5.739, 17.298], [3.817, 9.892, 20.693], [3.203, 0.781, 18.619], [3.208, 8.063, 15.862], [5.096, 4.013, 16.731]]}, "run_times": ["melt and quench of 2 cells with the learned potential PET-MAD, 64 runs (166 atoms): 4,031 to 7,036 s each on 4 vCPUs (AMD EPYC).", "r²SCAN relaxation, 126 runs (166 atoms): 109 to 1,159 s each on 16 vCPUs (AMD EPYC, Intel Xeon).", "HSE06 single point, 4 runs (166 atoms): 487 to 1,197 s each on 16 vCPUs (AMD EPYC, Intel Xeon)."]}